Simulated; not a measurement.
{"material": "amorphous C₆₄H₃₆ at 2.627 g/cm³", "nominal_atomic_percent": {"C": 64.0, "H": 36.0}, "how_its_cells_were_made": "Learned potentials (NEPs) cooled 6 melts of about 133 atoms (starting temperature 4000 K) at 8.8 to 140 K/ps, at the stated density. Of several coolings of each, the amorphous one of lowest energy was annealed by the learned potential PET-MAD. The amorphous ones were 6 from NEP89. VASP, in r²SCAN+rVV10 without spin, then relaxed each glass's atoms at 0 K. Springs hindered gas molecules from forming while it was hot. The density is an input. So fast a quench leaves far more dangling bonds than a real film has, and the composition may really crystallise or unmix.", "cell": "Number 3 of 6. One cell's values scatter about the glass's.", "atoms_in_the_cell": {"C": 85, "H": 48}, "structure": {"method": "A learned potential's quench, last relaxed in r²SCAN+rVV10 by our DFT code.", "cubic_cell_side_angstrom": 8.776, "positions_angstrom": {"C": [[5.24, 3.19, 5.48], [3.05, 3.06, 4.35], [0.52, 0.35, 5.82], [3.21, 6.66, 7.5], [6.51, 4.64, 3.77], [0.03, 3.31, 8.17], [2.62, 3.06, 0.49], [5.7, 0.73, 5.23], [7.55, 0.22, 3.76], [6.0, 2.4, 1.86], [7.97, 4.67, 5.72], [4.36, 6.05, 8.19], [5.42, 8.51, 2.99], [1.12, 6.94, 5.17], [0.93, 5.21, 0.45], [1.0, 7.55, 7.61], [5.8, 8.01, 5.68], [3.93, 0.57, 1.47], [7.64, 1.31, 7.55], [1.22, 2.71, 7.39], [1.33, 4.27, 3.1], [2.88, 1.7, 4.96], [0.87, 2.84, 5.91], [0.76, 1.53, 3.64], [3.23, 0.56, 0.35], [8.42, 2.54, 3.57], [1.88, 1.92, 2.62], [3.95, 3.94, 5.12], [5.89, 7.63, 0.53], [1.42, 1.24, 7.79], [2.14, 7.08, 8.44], [6.31, 1.17, 1.08], [2.57, 6.07, 2.02], [7.99, 4.87, 4.16], [0.11, 3.92, 3.51], [5.02, 5.8, 1.95], [6.2, 3.63, 1.43], [1.62, 5.68, 3.1], [8.71, 4.88, 8.19], [0.71, 8.14, 4.74], [3.54, 0.76, 4.02], [6.31, 4.14, 0.06], [7.39, 5.62, 1.56], [5.04, 0.92, 3.88], [2.97, 0.79, 2.66], [6.81, 8.07, 6.79], [6.34, 3.28, 7.64], [0.27, 0.08, 3.51], [5.06, 1.81, 6.15], [4.79, 6.67, 0.69], [2.02, 5.97, 4.53], [1.25, 1.61, 5.1], [0.07, 5.4, 6.75], [5.85, 5.62, 4.75], [5.44, 2.3, 3.25], [6.41, 7.06, 4.67], [7.46, 2.45, 4.74], [0.15, 2.72, 0.78], [6.17, 3.16, 4.28], [0.71, 6.56, 6.53], [6.33, 1.07, 8.31], [2.3, 3.2, 3.24], [3.46, 6.28, 4.63], [6.53, 5.14, 6.04], [1.39, 0.06, 6.94], [7.36, 5.24, 0.11], [5.39, 0.08, 1.54], [1.93, 1.13, 0.25], [7.15, 1.0, 5.03], [7.13, 6.72, 0.61], [2.39, 3.41, 8.0], [4.37, 5.35, 4.79], [3.74, 5.12, 2.03], [5.73, 4.06, 6.57], [8.14, 3.15, 5.91], [6.65, 7.84, 3.44], [6.24, 4.89, 2.25], [3.62, 1.52, 6.23], [0.39, 8.28, 2.13], [7.7, 2.77, 7.31], [7.78, 0.48, 6.3], [5.97, 8.43, 8.01], [1.56, 2.24, 1.15], [5.47, 2.07, 7.65], [1.84, 6.12, 0.69]], "H": [[7.05, 7.24, 2.66], [3.66, 4.54, 1.15], [0.82, 4.54, 1.26], [4.56, 2.27, 8.21], [3.37, 8.58, 4.47], [3.2, 2.09, 7.04], [3.5, 7.48, 6.86], [0.12, 7.73, 8.21], [3.57, 3.08, 0.98], [5.06, 6.49, 2.76], [3.7, 4.44, 2.84], [7.84, 2.39, 2.68], [7.42, 6.92, 5.04], [0.09, 0.23, 1.39], [0.73, 6.24, 2.93], [8.33, 5.63, 2.06], [4.84, 4.47, 6.99], [4.02, 5.04, 8.38], [5.35, 4.6, 0.01], [4.49, 2.8, 3.13], [3.68, 0.28, 8.2], [3.59, 0.47, 6.5], [7.28, 0.91, 2.99], [2.8, 5.92, 6.83], [8.45, 0.95, 8.18], [4.96, 8.43, 7.64], [2.96, 4.13, 7.46], [1.35, 7.94, 1.82], [3.95, 7.26, 1.01], [1.89, 5.06, 5.1], [4.86, 7.61, 6.02], [8.52, 7.44, 2.04], [8.3, 1.86, 0.85], [4.58, 7.84, 3.11], [3.43, 4.04, 6.06], [3.78, 7.28, 4.45], [8.04, 7.25, 0.42], [7.29, 0.8, 1.36], [8.25, 5.89, 3.94], [6.57, 5.92, 6.76], [2.92, 7.07, 2.27], [7.38, 7.17, 6.93], [1.4, 3.7, 5.52], [8.54, 3.41, 1.49], [2.49, 7.93, 0.21], [2.33, 8.59, 6.48], [5.2, 6.04, 7.53], [2.36, 8.68, 2.63]]}}, "density": {"method": "It's an input.", "g_per_cm3": 2.63}, "pressure": {"method": "The static pressure at that density, in r²SCAN+rVV10 by our DFT code.", "known_error": "It was within 1.5 GPa of VASP's in 19 films. It depends on the quench, and isn't a prediction of a deposited film's stress.", "caution": "Some of these results are doubtful; see the notes after them.", "gpa": 27.3, "notes_on_the_results": {"caution": ["At this density the quenched network is strongly compressed, so the values below aren't those of a film that is free of stress."]}}, "thermal_conductivity": {"method": "Calculated by the harmonic theory of Allen and Feldman, in r²SCAN+rVV10 without spin, by our plane-wave PAW DFT code. That relaxed the cell's atoms again at its volume, to 0.003 eV/Å, and found its force constants by perturbation theory, at 500 eV and the k-point (¼, ¼, ¼). They were interpolated to 4×4×4 wavevectors, with the long-ranged forces of the Born charges. A mode's diffusivity sums its couplings to the others by the heat flux, and we gave that sum's delta function a Gaussian's standard deviation of 2.8 meV, which is four spacings of the lower half of the modes. The modes have Bose–Einstein statistics, and the structure is frozen at every temperature. Anharmonicity, the long free paths of sound waves, any electrons' heat and a film's interfaces are left out.", "known_error": "It failed its check, and can read far too low. For 17 films of silicon nitride, silicon and carbon at room temperature, it gave a median 0.7 of the measured value, and 0.4 to 1.0 for eight in ten. It told them apart no better than one constant does. Hydrogenated silicon came out at a third of the measured value, and a bulk diamond-like carbon at under a tenth. Three carbon films read 0.8 to 1.5 at room temperature, and 0.4 to 0.9 at 100 K.", "cautions": ["Some of these results are doubtful; see the notes after them."], "at_300_k_w_per_m_k": 1.64, "along_x_y_and_z_at_300_k_w_per_m_k": [1.57, 1.55, 1.8], "by_temperature_w_per_m_k": {"100 K": 0.408, "150 K": 0.751, "200 K": 1.08, "250 K": 1.38, "300 K": 1.64, "400 K": 2.05, "500 K": 2.33, "600 K": 2.52}, "notes_on_the_results": {"cautions": ["In this cell, halving or doubling the Gaussian changes the value at 300 K by 13%.", "In this cell, halving or doubling the Gaussian changes the value at 100 K by 40%."]}}, "dielectric_response": {"method": "Perturbation theory in r²SCAN+rVV10 by our DFT code, on a shifted 2×2×2 mesh, with the ions' part from the harmonic modes at Γ. One soft mode can dominate that part in a cell.", "known_error": "These weren't checked against measurements, and defect levels in a quenched cell's gap can inflate them. In 16 cells the electronic constant was a median 7% above that of a method in VASP, and the static one 11%.", "electronic_dielectric_constant": 5.34, "static_dielectric_constant": 5.49, "mean_born_charges_e": {"C": -0.02, "H": 0.04}}, "run_times": ["r²SCAN+rVV10 relaxation, perturbation theory with a field and Allen–Feldman sums in our DFT code (133 atoms): 483 s on 16 vCPUs (AMD EPYC)."]}